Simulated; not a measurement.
{"formula": "Tl2BiNpO6", "space_group": "Fm-3m", "property": "relaxed structure and formation energy", "method": {"name": "r²SCAN", "program": "dft", "known_error": "On compounds of Pa to Cm in our tests, with or without rVV10, it missed over 50 measured formation enthalpies by 0.07 to 0.08 eV per atom and 147 volumes by 2.2% on average."}, "notes": ["A learned potential took the relaxation's first steps, and DFT finished it. No distortion of lower symmetry was looked for, except any that an order of spins or orbitals brings, so the crystal may be unstable against one.", "The values with spin–orbit coupling rest on a further run, with no atom moved. All the others leave it out. With Pa to Cm we haven't tested the coupling's effect on the formation energy against measurement, and it can differ much between functionals and between programs.", "The hull is built from a list of measured and predicted phases of these elements, in the same method. Most of those were relaxed by a learned potential and then loosely by DFT, which in a few left the potential's cell as it was.", "In our tests the cohesive energies of Th to Cm missed by up to 1 eV per atom.", "Without spin–orbit coupling, which lowers free atoms of Tl, Pb, Bi and Po, the cohesive energy is too high.", "Our list of phases has no other structure of this formula, so none was compared.", "Neptunium has no stable isotope, so this crystal is radioactive.", "Where empty 5f levels set the gap, that in r²SCAN can be far narrower than a hybrid functional's, and we haven't tested it against measurement.", "With spin–orbit coupling a gap in r²SCAN is usually too narrow, so it needn't be nearer the real one than the gap without."], "caution": "Some of these results are doubtful; see the notes after them.", "values": {"formation_energy_eV_per_atom": -1.763, "energy_above_hull_meV_per_atom": 92, "cohesive_energy_eV_per_atom": 4.55, "band_gap_eV": 0.51, "gap_is_direct": false, "least_direct_gap_eV": 0.55, "density_g_per_cm3": 9.52, "volume_Å3_per_atom": 16.58, "magnetic_order": "none", "formation_energy_with_spin_orbit_eV_per_atom": -1.71, "band_gap_with_spin_orbit_eV": 0.36, "least_direct_gap_with_spin_orbit_eV": 0.44, "dimensions_of_bonding": 3, "is_polar": false, "nearest_neighbours_Å": {"Np–O": 2.02, "Bi–O": 2.34, "Tl–O": 3.09}, "neighbours": {"Tl": "12 O at 3.09 Å [TlO₁₂ cuboctahedron]", "Bi": "6 O at 2.34 Å [BiO₆ octahedron]", "Np": "6 O at 2.02 Å [NpO₆ octahedron]", "O": "1 Np at 2.02 Å, 1 Bi at 2.34 Å and 4 Tl at 3.09 Å"}, "shortest_distances_of_other_pairs_Å": {"Tl–Bi": 3.78, "Tl–Np": 3.78}, "lowest_mixture_of_other_formulas": [{"formula": "Bi2NpO6", "space_group": "Pca2_1", "share_of_atoms": 0.45, "formation_energy_eV_per_atom": -2.12, "structure_is_by_analogy": true}, {"formula": "Tl4NpO5", "space_group": "I4/m", "share_of_atoms": 0.25, "formation_energy_eV_per_atom": -1.723, "structure_is_from": "Alexandria"}, {"formula": "Tl2NpO4", "space_group": "I4/mmm", "share_of_atoms": 0.175, "formation_energy_eV_per_atom": -2.129, "structure_is_by_analogy": true}, {"formula": "Tl2O3", "space_group": "Ia-3", "share_of_atoms": 0.125, "formation_energy_eV_per_atom": -0.783, "structure_is_from": "the Materials Project"}], "energy_above_that_mixture_meV_per_atom": 92}, "structure": {"cell": {"a": 8.721}, "sites": [["Tl", "8c", 0.25, 0.25, 0.25], ["Bi", "4a", 0, 0, 0], ["Np", "4b", 0.5, 0.5, 0.5], ["O", "24e", 0.2681, 0, 0]], "relaxed_in": "r²SCAN", "before_relaxation": {"source": "a calculated one from the Alexandria database", "space_group": "Fm-3m", "cell": {"a": 8.812}, "sites": [["Tl", "8c", 0.25, 0.25, 0.25], ["Bi", "4a", 0, 0, 0], ["Np", "4b", 0.5, 0.5, 0.5], ["O", "24e", 0.2686, 0, 0]]}}, "notes_on_the_results": {"notes": ["With a gap as narrow as this crystal's, r²SCAN can put the wrong valley lowest, as it does in Ge.", "Through its 12 O, Tl shares faces with 6 Tl, 4 Bi and 4 Np, and corners with 12 Tl. Through its 6 O, Bi shares faces with 8 Tl, and corners with 6 Np. Through its 6 O, Np shares faces with 8 Tl, and corners with 6 Bi.", "The formation energy is relative to hcp Tl, rhombohedral Bi, α-Np and O₂ molecules.", "No moments survive from a start with parallel spins.", "The band gap is indirect, from L to X. The least direct gap lies at L.", "Spin–orbit coupling changes the gap by at most a third, and on average narrows the direct gaps by under a third of the least one, so the bands are taken not to be inverted by it."]}, "run_times": {"relaxation_and_ground_state": ["The learned potential PET-OMat, first guess at the structure, which DFT may not use (10 atoms): 9 s on 4 vCPUs (AMD EPYC).", "r²SCAN single point, 4 runs (10 atoms): from 6 s (4×4×4 k-mesh) to 51 s (4×4×4 k-mesh, spin-polarised) on 4 vCPUs (Intel Xeon), summing to 85 s.", "r²SCAN relaxation (10 atoms, 5×5×5 k-mesh, 4 steps): 20 s on 4 vCPUs (Intel Xeon).", "r²SCAN single point with band energies, 3 runs (10 atoms, 5×5×5 k-mesh): from 8 s (bands at 7 k-points) to 13 s (bands at 47 k-points) on 4 vCPUs (Intel Xeon), summing to 33 s.", "r²SCAN+SOC single point with band energies (10 atoms, 4×4×4 k-mesh, bands at 8 k-points): 40 s on 4 vCPUs (Intel Xeon).", "r²SCAN+SOC single point with band energies (10 atoms, 4×4×4 k-mesh, with a search for the band edges over many further k-points): 35 s on 16 vCPUs (Intel Xeon).", "Together these used 22 vCPU-minutes."]}}